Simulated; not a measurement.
{"material": "Pm-3m HoRh(111) on R-3c Zr₃O(0001)", "family": "joints between two conductors", "design": {"substrate": "Zr3O", "film": "HoRh", "fit": 1}, "method": "One abrupt interface between two stoichiometric slabs in vacuum, at 0 K, with the film strained to the substrate. Indices are on the axes of each space group's standard setting. Each crystal was relaxed beforehand in r²SCAN+rVV10 in VASP. The learned potential PET-MAD ranked its faces and endings, and with D3 chose the arrangement, and but for magnetic metals and some other magnets set the film's thinning and inner displacements and each slab's far face, which DFT holds as they are. r²SCAN+rVV10 in our DFT code (PAW, 480 eV, dipole correction) relaxed up to 6 Å on each side of the interface, and the same atoms of each slab alone, for up to three pairs of endings. The values are those of the pair with the highest work of separation less the cost of its two cuts, which is the potential's less what the bare slabs gain in DFT.", "check_against_measurements": {"summary": "The works were compared with published values for 30 pairs. The 6 pairs of solid elements, whose values rest on estimated surface energies, were 0.27 J/m² off (root mean square), but the 24 of a metal on a carbide, nitride or boride, mostly measured as liquid drops and then raised by 28% (the median by which the solid metals' calculated surface energies exceed their liquids' measured surface tensions), were 1.3 J/m² too high on average, and their differences hardly beat predicting none (1.15 against 1.26 J/m²). The work functions of 41 faces, nearly all of elements, were 0.31 eV off, and 0.11 eV too low on average. Works between other compounds, and the distance, are unchecked. About a fifth of the library was added after this comparison: most of its magnets, ordered alloys and semimetals, every crystal of over 24 atoms, and those with Pr, Nd or a noble gas.", "properties": {"work of separation": {"bar": "missed, with an error in a change of 1.18 J/m², against a bar of 0.45 and 1.44 for predicting no change", "least_change_taken_as_resolved": "1.45 J/m²"}, "contact potential": {"bar": "missed, with an error in a change of 0.41 eV, against a bar of 0.30 and 0.82 for predicting no change", "least_change_taken_as_resolved": "0.45 eV"}}}, "known_limit": "Where our DFT code holds a lanthanide's 4f shell in the core, it uses pslibrary's PAW files with an added f projector. That projector was set by agreement with VASP, so a repeat in VASP isn't wholly independent.", "warnings": ["The 4f electrons of Ho are held in the core, as for a trivalent atom, by pslibrary's PAW files with an added f projector that was set by agreement with VASP.", "Nothing tests how far the two crystals would react in time, or whether this interface could be grown. Other faces, endings or oxygen contents can give very different values."], "substrate": {"formula": "Zr3O", "space_group": "R-3c", "lattice_lengths_A": [5.644, 5.644, 15.541], "face": "(0001)", "cells_in_the_ending": 1, "outer_planes_before_relaxing": "Zr₃, O at 1.3 Å, Zr₃ at 2.6 Å", "on_the_relaxed_bare_face": "each element's outermost atom lies at a depth of 0.0 Å for Zr and 1.3 Å for O", "bare_work_function_eV": 4.39}, "film": {"formula": "HoRh", "space_group": "Pm-3m", "lattice_lengths_A": [3.374, 3.374, 3.374], "face": "(111)", "cells_in_the_ending": 1, "outer_planes_before_relaxing": "Rh, Ho at 1.0 Å, Rh at 1.9 Å, Ho at 2.9 Å", "on_the_relaxed_bare_face": "each element's outermost atom lies at a depth of 0.0 Å for Rh and 0.5 Å for Ho", "note": "The lattice lengths are the unstrained crystal's, and the bare levels the strained film's.", "bare_work_function_eV": 4.04}, "fit": "4 cells of HoRh(111) on 3 of Zr₃O(0001), with [01-1] along [10-10], in 82.8 Å² and 108 atoms; the film is strained by +2.4% and +2.4% in the plane and −2.1% along its normal", "values": {"work_of_separation_J_per_m2": 3.69, "shortest_distance_across_A": 2.47, "contact_potential_eV": -0.35}, "standard_errors": {}, "definitions": {"work_of_separation_J_per_m2": "The energy to part the interface into two relaxed slabs, with the film still strained.", "shortest_distance_across_A": "The shortest distance between an atom of the substrate and one of the film.", "contact_potential_eV": "The film's work function less the substrate's, on the bare faces that join."}, "search": ["the learned potential PET-MAD, with D3's dispersion, relaxed 64 placings of 4 pairs of endings, and has a work of separation of 3.75 J/m² for this one", "Zr₃O ends, before relaxing and in one cell of its face, in Zr₃, O at 1.3 Å, Zr₃ at 2.6 Å", "HoRh ends, before relaxing and in one cell of its face, in Rh, Ho at 1.0 Å, Rh at 1.9 Å, Ho at 2.9 Å", "the potential has no spin, and was given Y in place of Ho"], "other_endings": ["in the same DFT with Zr₃O ending in O, Zr₃ at 1.3 Å, O at 2.6 Å, which ranks 0.60 J/m² behind: contact potential +0.04 eV and work of separation 3.09 J/m², with a bare work function of 4.00 eV for Zr₃O and Ho–O nearest across (its joined cell's furthest atom, of Rh, moved 1.64 Å; less sure, for a rearranged joined cell)", "in the same DFT with HoRh ending in Ho, Rh at 1.0 Å, Ho at 1.9 Å, Rh at 2.9 Å, which ranks 1.44 J/m² behind: contact potential −1.55 eV and work of separation 2.24 J/m², with a bare work function of 2.85 eV for HoRh and Rh–Zr nearest across (its joined cell's furthest atom, of Rh, moved 1.40 Å; less sure, for a rearranged joined cell)"], "bonding": "shortest distance across 2.47 Å (Rh–Zr, the film's atom first); contacts within 1.17 times their covalent radii and 0.7 Å of both atoms' shortest: Rh–Zr 18.1 per nm² at 2.47–3.55 Å, Ho–Zr 7.3 per nm² at 3.08–3.36 Å", "structure": {"cell_A": [[0.0, 9.775, 0.0], [-8.465, -4.888, 0.0], [0.0, 0.0, 38.4]], "symbols": "O Zr Zr Zr O Zr Zr Zr O Zr Zr Zr O Zr Zr Zr O Zr Zr Zr O Zr Zr Zr O Zr Zr Zr O Zr Zr Zr O Zr Zr Zr O Zr Zr Zr O Zr Zr Zr O Zr Zr Zr O Zr Zr Zr O Zr Zr Zr O Zr Zr Zr Ho Rh Ho Rh Ho Rh Ho Rh Ho Rh Ho Rh Ho Rh Ho Rh Ho Rh Ho Rh Ho Rh Ho Rh Ho Rh Ho Rh Ho Rh Ho Rh Ho Rh Ho Rh Ho Rh Ho Rh Ho Rh Ho Rh Ho Rh Ho Rh", "substrate_atoms": 60, "positions_from_the_learned_potential_A": [[-2.82, 1.63, 7.35], [-4.63, 1.65, 8.36], [-1.94, 0.04, 8.36], [-1.89, 3.18, 8.36], [-5.64, 3.25, 9.63], [-6.61, 4.83, 10.88], [-6.53, 1.63, 10.88], [-3.79, 3.3, 10.89], [-0.0, 0.0, 12.17], [-1.86, 0.04, 13.46], [-1.93, 3.26, 13.46], [-4.68, 1.59, 13.46], [-2.83, 1.64, 14.75], [-3.76, 3.24, 16.09], [-3.72, -0.02, 15.99], [-0.98, 1.71, 16.05], [-5.61, 3.26, 17.31], [-7.57, 3.26, 18.43], [-4.74, 1.59, 18.52], [-4.81, 4.8, 19.01], [-5.64, 6.51, 7.35], [-7.46, -3.24, 8.36], [-4.76, 4.93, 8.36], [-4.71, -1.71, 8.36], [-8.46, -1.63, 9.63], [-0.97, 4.83, 10.88], [-0.89, 1.63, 10.88], [-6.61, -1.59, 10.89], [-2.82, 4.89, 12.17], [-4.68, 4.93, 13.46], [-4.75, -1.63, 13.46], [-7.5, -3.3, 13.46], [-5.63, 6.52, 14.75], [-6.62, -1.66, 15.99], [-6.49, 4.88, 16.05], [-3.78, 6.52, 16.09], [-0.02, 3.3, 17.31], [-1.77, 3.23, 18.96], [-7.5, -3.29, 18.44], [-7.47, -0.01, 18.52], [-8.46, 1.63, 7.35], [-1.81, 6.53, 8.36], [-7.58, 0.04, 8.36], [-7.54, 3.18, 8.36], [-2.82, 8.14, 9.63], [-3.79, -0.06, 10.88], [-3.71, 6.51, 10.88], [-0.97, 8.19, 10.89], [-5.64, 0.0, 12.17], [-7.5, 0.04, 13.46], [-7.57, 3.26, 13.46], [-1.86, 6.48, 13.46], [-0.0, 6.51, 14.75], [-0.99, 8.07, 16.05], [-0.93, 4.9, 16.08], [-6.59, 1.67, 15.99], [-2.84, 8.11, 17.32], [-4.72, -1.58, 18.53], [-1.9, 6.65, 19.01], [-1.87, 0.05, 18.44], [-1.4, 2.42, 31.05], [-2.81, 4.86, 30.04], [-8.45, -0.02, 29.15], [-1.4, 2.42, 28.27], [-2.81, 4.87, 27.22], [-8.45, -0.02, 26.29], [-1.37, 2.39, 25.26], [-2.81, 4.87, 24.47], [-8.42, -0.0, 23.45], [-1.38, 2.42, 22.33], [-2.81, 4.86, 21.73], [-0.35, 4.98, 20.6], [-5.63, 4.87, 31.05], [-7.04, -2.47, 30.04], [-4.22, 7.31, 29.15], [-5.63, 4.87, 28.27], [-7.04, -2.46, 27.22], [-4.22, 7.31, 26.29], [-5.67, 4.86, 25.26], [-7.05, -2.47, 24.27], [-4.25, -2.44, 23.46], [-5.64, 4.85, 22.31], [-7.01, -2.31, 21.36], [-4.15, 6.96, 20.6], [-1.4, 7.31, 31.05], [-2.81, -0.02, 30.04], [-8.45, 4.87, 29.15], [-1.4, 7.31, 28.27], [-2.81, -0.02, 27.22], [-8.45, 4.87, 26.29], [-1.38, 7.35, 25.27], [-2.8, -0.03, 24.27], [-8.45, 4.87, 23.24], [-1.41, 7.32, 22.31], [-2.95, -0.07, 21.35], [-8.44, 4.87, 20.33], [-5.63, -0.02, 31.05], [-7.04, 2.42, 30.04], [-4.22, 2.42, 29.15], [-5.63, -0.02, 28.27], [-7.04, 2.42, 27.22], [-4.22, 2.42, 26.29], [-5.63, -0.02, 25.35], [-7.04, 2.44, 24.26], [-4.22, 2.38, 23.45], [-5.63, -0.02, 22.49], [-6.93, 2.32, 21.34], [-3.93, 2.66, 20.6]], "relaxed_positions_A": [[-2.82, 1.63, 7.35], [-4.63, 1.65, 8.36], [-1.94, 0.04, 8.36], [-1.89, 3.18, 8.36], [-5.64, 3.25, 9.63], [-6.61, 4.83, 10.88], [-6.53, 1.63, 10.88], [-3.79, 3.3, 10.89], [0.0, 0.0, 12.17], [-1.86, 0.04, 13.46], [-1.93, 3.26, 13.46], [-4.68, 1.59, 13.46], [-2.82, 1.62, 14.76], [-3.76, 3.23, 16.08], [-3.73, -0.02, 16.02], [-0.99, 1.71, 16.09], [-5.6, 3.26, 17.34], [-7.55, 3.25, 18.47], [-4.72, 1.59, 18.57], [-4.82, 4.82, 18.96], [-5.64, 6.51, 7.35], [-7.46, -3.24, 8.36], [-4.76, 4.93, 8.36], [-4.71, -1.71, 8.36], [-8.46, -1.63, 9.63], [-0.97, 4.83, 10.88], [-0.89, 1.63, 10.88], [-6.61, -1.59, 10.89], [-2.82, 4.89, 12.17], [-4.68, 4.93, 13.46], [-4.75, -1.63, 13.46], [-7.5, -3.3, 13.46], [-5.65, 6.52, 14.76], [-6.62, -1.65, 16.02], [-6.48, 4.89, 16.08], [-3.79, 6.53, 16.09], [-0.02, 3.3, 17.34], [-1.8, 3.24, 18.9], [-7.52, -3.27, 18.49], [-7.48, 0.01, 18.56], [-8.46, 1.63, 7.35], [-1.81, 6.53, 8.36], [-7.58, 0.04, 8.36], [-7.54, 3.18, 8.36], [-2.82, 8.14, 9.63], [-3.79, -0.06, 10.88], [-3.71, 6.51, 10.88], [-0.97, 8.19, 10.89], [-5.64, 0.0, 12.17], [-7.5, 0.04, 13.46], [-7.57, 3.26, 13.46], [-1.86, 6.48, 13.46], [0.01, 6.53, 14.76], [-1.0, 8.06, 16.09], [-0.9, 4.91, 16.08], [-6.58, 1.67, 16.01], [-2.85, 8.11, 17.35], [-4.73, -1.58, 18.57], [-1.89, 6.62, 18.95], [-1.88, 0.02, 18.48], [-1.39, 2.43, 30.93], [-2.8, 4.87, 29.92], [-8.45, -0.02, 29.03], [-1.39, 2.43, 28.16], [-2.8, 4.87, 27.11], [-8.45, -0.02, 26.18], [-1.37, 2.4, 25.19], [-2.81, 4.86, 24.37], [-8.43, 0.0, 23.42], [-1.38, 2.41, 22.32], [-2.8, 4.86, 21.64], [-0.27, 4.94, 20.69], [-5.63, 4.87, 30.93], [-7.04, -2.46, 29.92], [-4.21, 7.31, 29.03], [-5.62, 4.87, 28.16], [-7.04, -2.46, 27.11], [-4.21, 7.32, 26.18], [-5.66, 4.86, 25.19], [-7.06, -2.48, 24.24], [-4.25, -2.46, 23.42], [-5.63, 4.84, 22.31], [-7.02, -2.34, 21.38], [-4.17, 7.0, 20.68], [-1.39, 7.31, 30.93], [-2.8, -0.02, 29.92], [-8.45, 4.87, 29.03], [-1.39, 7.31, 28.16], [-2.8, -0.02, 27.11], [-8.45, 4.87, 26.18], [-1.38, 7.35, 25.19], [-2.79, -0.04, 24.24], [-8.45, 4.86, 23.22], [-1.4, 7.31, 22.32], [-2.94, -0.09, 21.37], [-8.44, 4.84, 20.38], [-5.63, -0.02, 30.93], [-7.04, 2.42, 29.92], [-4.21, 2.43, 29.03], [-5.62, -0.02, 28.16], [-7.04, 2.43, 27.11], [-4.21, 2.43, 26.18], [-5.62, -0.01, 25.26], [-7.04, 2.44, 24.24], [-4.21, 2.38, 23.41], [-5.63, -0.02, 22.44], [-6.94, 2.33, 21.36], [-3.98, 2.61, 20.7]], "largest_force_eV_per_A": 0.063}, "run_times": ["structure search with the learned potential PET-MAD and D3 (108 atoms): 200 s on 16 vCPUs (AMD EPYC).", "r²SCAN+rVV10 relaxation of a slab in our DFT code, 7 runs (48 to 108 atoms): 35 to 314 s each on 16 vCPUs (AMD EPYC).", "r²SCAN+rVV10 single point of a slab in our DFT code, 7 runs (48 to 108 atoms): 35 to 443 s each on 16 vCPUs (AMD EPYC)."]}